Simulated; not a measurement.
{"formula": "GeTe", "space_group": "R3m", "property": "point defect", "of": {"defect": "F on Te's site"}, "method": {"name": "DD-RSH-CAM supercell at one k-point, with the atoms relaxed from where r²SCAN+rVV10 left them after a search in PBEsol, and corrected for its size, with r²SCAN+rVV10's changes of energy in a larger supercell of 100 atoms", "program": "VASP 6.6.1, with our DFT code for the band gap and the permittivities, and pydefect 0.10.1 for the correction", "known_error": "Seventeen donors' levels were 0.19 eV from measured ones on average, but the six deeper than 0.1 eV were 0.4 off and the worst 1.7; those tests had no larger supercell and no relaxation in the hybrid."}, "notes": ["Charges from +1 to −1 were calculated, in a supercell of 50 atoms whose images lie 10.8 Å apart. There, at one mean-value k-point, away from Γ, VASP relaxed 13 defect structures with PBEsol, and then, with r²SCAN+rVV10, the best at each charge that the defect held. A relaxation stops, often at its first step in the second functional, once it is predicted to gain under 4 meV more in the first or 8 meV in the second, and that gain is counted. One that runs out of steps may have up to 50 meV left. The size correction (after Kumagai and Oba) uses a static permittivity of 39 to 104 by axis.", "A DX centre isn't ruled out, since the search has missed that deep state of charge −1 in other such donors. Only the nearest neighbours are listed, so longer bonds may be left out.", "A shallow level's depth isn't the hybrid's own, since the model takes its mass and permittivity from the study in r²SCAN.", "The remaining notes are on the crystal's structure and ground state.", "A real form can lie above another if it is made at high pressure or temperature. DFT can also misrank two forms, as r²SCAN puts rutile above anatase, and hcp Co above bcc.", "Without spin–orbit coupling, a narrow gap in r²SCAN+rVV10 of a compound of Sb, Te, Hg or Tl can be too wide as well as too narrow."], "caution": "The crystal's structure or ground state is in some doubt; see the notes after the results.", "structure": {"cell": {"a": 4.172, "c": 10.81}, "sites": [["Ge", "3a", 0, 0, 0], ["Te", "3a", 0, 0, 0.4677]], "relaxed_in": "r²SCAN+rVV10", "starting_structure": "a calculated one from the Materials Project"}, "values": {"host_band_gap_eV": 0.56, "stable_charges": [1, 0], "further_charges_may_be_stable": true, "transition_levels": [{"charges": "+1/0", "above_valence_band_eV": 0.56, "below_conduction_band_eV": 0.0, "kind": "shallow donor"}]}, "ground_state": {"method": "r²SCAN+rVV10", "program": "our DFT code", "energy_above_hull_meV_per_atom": 24, "magnetic_order": "none"}, "notes_on_the_results": {"notes": ["VASP then relaxed the perfect cell and three of the defect's structures in DD-RSH-CAM, on the same lattice but without dispersion forces. The perfect cell's atoms moved by up to 0.01 Å, which gained 0.01 eV, and the defect's structures were given the same moves beforehand. The valence-band top is the perfect cell's highest level, moved by r²SCAN's step from its k-point to the true top, and the gap of 0.6 eV is DD-RSH-CAM's by our DFT code. These values leave out spin–orbit coupling, which narrows the ground state's gap by 0.08 eV. DD-RSH-CAM's share of exact exchange falls from 100% at short range to 3% at long range, which is the inverse of the crystal's electronic permittivity, and is half way between at 0.4 Å.", "With r²SCAN+rVV10, VASP also relaxed the states that are stable or nearly so in a larger supercell, of 100 atoms whose images lie 14.0 Å apart, and corrected them likewise. That changed their energies by −0.22 eV at +1, −0.15 eV at 0 and −0.13 eV at −1. DD-RSH-CAM wasn't run in that cell, and its energies at those charges are given the same changes.", "As the Fermi level rises through the gap, the defect's charge goes from +1 to 0. (+1/0) is shallow: no deeper state of its electron was found, and a hydrogen-like model with a calculated band mass of 0.19 free-electron masses binds it by under 0.01 eV. No negative state was found to be stable in the gap (though the crossing (+1/−1) lies only 0.03 eV inside the conduction band).", "Counting from the valence-band top, the study from r²SCAN+rVV10's energies, in HSE06's gap of 0.7 eV, has (+1/−1) at 0.56 eV. That puts (+1/−1) 0.16 eV below HSE06's conduction-band bottom.", "At a charge of +1, it has 1 Ge at 1.82 Å, where Te had 6 Ge at 2.81 to 3.24 Å, and lies 0.9 Å off the site.", "At a charge of −1 it can rearrange, but the best such structure that was found misses being stable by 0.07 eV where it comes nearest: it has 3 Ge at 1.81 to 3.29 Å, where Te had 6 Ge at 2.81 to 3.24 Å, and lies 1.1 Å off the site, and one Ge atom has moved 1.0 Å towards the defect's site.", "The defect's own relaxation in DD-RSH-CAM gained 0.04 eV at +1, 0.07 eV at 0 and 0.05 eV at −1.", "The remaining notes are on the crystal's structure and ground state.", "The crystal lies 24 meV per atom above another structure of this formula, one from Alexandria in space group R-3m, whose strongest bonds, judged by their lengths, form layers."]}, "run_times": {"this_property": ["Our DFT code, r²SCAN DFPT permittivity and Born charges with their ground state (2 atoms, 9×9×9 k-mesh, 18×18×18 k-mesh for the density and further k-points of its own for the field's response): 2.1 min on 4 vCPUs (Intel Xeon 6975P-C).", "Our DFT code, RPA@r²SCAN dielectric matrix at one q-point with its ground state (2 atoms, 2×2×2 k-mesh, 488 empty bands, 150 eV screening cutoff): 3 s on 4 vCPUs (AMD EPYC).", "Our DFT code, DD-RSH-CAM single point (2 atoms, 7×7×7 k-mesh): 14 s on 16 vCPUs (AMD EPYC).", "Our DFT code, DD-RSH-CAM's screened stand-in single point with band energies (2 atoms, 7×7×7 k-mesh, bands at 8 k-points): 44 s on 16 vCPUs (AMD EPYC).", "Our DFT code, r²SCAN single point, 2 runs (2 atoms): 4 s (9×9×9 k-mesh) and 7 s (196 k-points) on 4 vCPUs (Intel Xeon).", "Our DFT code, r²SCAN single point with band energies, 4 runs (2 atoms): from 4 s (432 k-points, bands at 45 k-points) to 12 s (432 k-points, bands at 249 k-points) on 4 vCPUs, summing to 24 s.", "Our DFT code, HSE06 single point with band energies (2 atoms, 7×7×7 k-mesh, bands at 8 k-points): 24 s on 16 vCPUs (AMD EPYC).", "Our DFT code, r²SCAN DFPT Γ-point phonons, permittivity and Born charges with their ground state (2 atoms, 9×9×9 k-mesh, 18×18×18 k-mesh for the density and further k-points of its own for the field's response): 2.0 min on 4 vCPUs (AMD EPYC).", "pydefect, finite-size charge corrections, 15 runs: 2 s each on 4 vCPUs, summing to 30 s.", "Its runs, timed or not, include those on the perfect crystal, and the semilocal search for the defect's structures."]}}